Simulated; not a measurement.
{"formula": "Pd8Sb2Te", "space_group": "C2/m", "property": "plasma frequency and Fermi velocity", "method": {"name": "r²SCAN", "program": "The DFT code and BoltzTraP2 26.3.1", "known_error": "In our tests on 28 metals, its plasma frequencies missed the measured ones by 13% in the median and were mostly too high, most of all in the magnets Fe and FeSn, at 1.7 and 2.6 times the measured."}, "notes": ["BoltzTraP2 interpolated the bands from 2342 irreducible k-points. The sums over the Fermi surface are at 300 K, without spin–orbit coupling. The plasma frequency is Drude's, unscreened. All electrons are taken to have one mean free path λ, which isn't calculated. Correlations that make electrons heavier are left out."], "values": {"plasma_frequency_eV": 3.73, "rms_fermi_velocity_1e5_m_per_s": 4.83, "resistivity_times_mean_free_path_1e-16_ohm_m2": 18.6, "lowest_plasma_frequency_eV": 2.82, "highest_plasma_frequency_eV": 4.17, "resistivity_times_mean_free_path_along_best_axis_1e-16_ohm_m2": 14.8, "resistivity_times_mean_free_path_along_worst_axis_1e-16_ohm_m2": 29.5}, "structure": {"cell": {"a": 14.711, "b": 4.267, "c": 6.455, "beta": 111.66}, "sites": [["Pd", "4i", 0.0951, 0, 0.4476], ["Pd", "4i", 0.1685, 0, 0.9323], ["Pd", "4i", 0.3164, 0, 0.7353], ["Pd", "4i", 0.4755, 0, 0.2447], ["Sb", "4i", 0.3134, 0, 0.3236], ["Te", "2a", 0, 0, 0]], "relaxed_in": "r²SCAN", "starting_structure": "a calculated one from the Alexandria database"}, "ground_state": {"method": "r²SCAN", "program": "dft", "energy_above_hull_meV_per_atom": 39, "magnetic_order": "none"}, "notes_on_the_results": {"notes": ["The plasma frequency is 4.17 eV at 6° from c, 4.04 along b and 2.82 at 6° from the normal to the bc plane, with a root mean square of 3.73. On their own k-mesh, these sums have 0.39 states per eV and atom at the Fermi level.", "The resistivity times λ is 14.8 × 10⁻¹⁶ Ω m² at 5° from c, 16.7 along b and 29.5 at 5° from the normal to the bc plane, with a harmonic mean of 18.6."]}, "run_times": {"this_property": ["r²SCAN single point with band energies, 9 runs (11 atoms, 243 k-points): from 10 s (bands at 121 k-points) to 62 s (bands at 320 k-points) on 16 vCPUs, summing to 4.3 min.", "BoltzTraP2, band interpolation and Boltzmann transport, 4 runs (11 atoms, 6 bands): from 6 s (121 irreducible k-points) to 36 s (2,342 irreducible k-points) on 4 vCPUs (AMD EPYC), summing to 58 s.", "Together these used 73 vCPU-minutes."]}}